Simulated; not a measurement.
{"formula": "MgV6O15", "space_group": "Cm", "property": "orbital make-up of the electronic states", "method": {"name": "r²SCAN+U (U = 1 eV on V), with Löwdin's projections of the states", "program": "our DFT code", "known_error": "In our tests on eleven compounds of Cr to Ni, VASP's U, which acts on other orbitals than our DFT code's, gave the d states 1 to 9 points more of the valence edge, in one made the lowest empty state another band's, and moved the d states' centre up by up to 0.4 eV and the anion's p down by up to 0.6 in the five where those were compared, while another choice of orbitals often changes a share by 10 to 60% of itself."}, "notes": ["Our DFT code projects the states on free atoms' orbitals, made orthogonal by Löwdin's method, and our own script averages over energy, so counts and shares are approximate.", "A shell's centre is the mean energy of the middle 80% of its filled states, over all its element's atoms, and its marks are the means around their 10% and 90% points. Its count includes its share of the bonds, so a formally empty shell has one too.", "What a shell has below the lowest energy that is counted, as in the 2s bands of N, O and F, is left out, so its count can be short.", "Energies are from the Fermi level, and states are counted down to −12 eV. A shell may have gaps between its marks, so its centre is a mean and needn't be a level. Weight in a distant band can pull a mark far out, and the centre too.", "The U lowers the filled states of the shell that it acts on and raises the empty ones, so these figures depend on its size.", "Densities of states are of both spins, and are converged to about 5%, except beside narrow peaks and in dips. Those at the Fermi level are averaged over about 0.1 eV, so beside a steep edge they take in its tail.", "The rest of the states lies in shells that aren't named, such as most elements' outer s, or in no orbital, as between the atoms. Most metals' empty p shells aren't projected on, so their neighbours' counts and shares take in part of that weight.", "The remaining notes are on the crystal's structure and ground state.", "r²SCAN+U can choose the wrong magnetic order, or give one to a crystal that really has none.", "A U can give moments to a compound with one d electron that really has none, as it does the metal SrVO₃, and VO₂, whose ions really pair."], "caution": "The crystal's structure or ground state is in some doubt; see the notes after the results.", "structure": {"cell": {"a": 15.172, "b": 3.616, "c": 10.023, "beta": 102.16}, "sites": [["Mg", "2a", -0.0423, 0, 0.0245], ["V", "2a", 0.0896, 0, 0.5831], ["V", "2a", 0.153, 0, 0.2683], ["V", "2a", 0.299, 0, 0.5437], ["V", "2a", 0.5163, 0, 0.7807], ["V", "2a", 0.7412, 0, 0.0954], ["V", "2a", 0.7552, 0, 0.7721], ["O", "2a", 0.046, 0, 0.1991], ["O", "2a", 0.0473, 0, 0.7675], ["O", "2a", 0.1654, 0, 0.4636], ["O", "2a", 0.2121, 0, 0.1143], ["O", "2a", 0.2311, 0, 0.7308], ["O", "2a", 0.3244, 0, 0.399], ["O", "2a", 0.4179, 0, 0.6741], ["O", "2a", 0.4989, 0, 0.9444], ["O", "2a", 0.6047, 0, 0.6476], ["O", "2a", 0.6911, 0, 0.2584], ["O", "2a", 0.6974, 0, 0.9199], ["O", "2a", 0.7873, 0, 0.5907], ["O", "2a", 0.8503, 0, 0.1187], ["O", "2a", 0.8571, 0, 0.8595], ["O", "2a", 0.9956, 0, 0.4822]], "relaxed_in": "r²SCAN+U (U = 1 eV on V)", "starting_structure": "a calculated one from the Materials Project"}, "values": {"filled_shells": {"V 3d": {"electrons_per_atom": 2.9, "centre_eV": -5.03, "lower_mark_eV": -6.8, "upper_mark_eV": -1.8}, "O 2p": {"electrons_per_atom": 4.8, "centre_eV": -4.48, "lower_mark_eV": -6.6, "upper_mark_eV": -2.7}}, "states_at_the_fermi_level_per_eV_per_atom": 0.051, "mean_states_per_eV_per_atom_in_ranges_from_the_fermi_level": {"−1.5 to 0 eV": 0.061, "−0.3 to 0 eV": 0.11, "0 to 0.3 eV": 0.055, "0 to 1.5 eV": 0.33}, "shares_at_the_fermi_level_percent": {"V 3d": 77, "O 2p": 21, "the rest": 2}, "states_at_the_fermi_level_per_eV_per_atom_of_its_element": {"V 3d": 0.14, "O 2p": 0.016}}, "ground_state": {"method": "r²SCAN+U", "program": "our DFT code", "energy_above_hull_meV_per_atom": 44, "magnetic_order": "ferromagnetic", "kind_of_order_is_decided_in_this_method": false}, "notes_on_the_results": {"notes": ["Within 1.5 eV of the Fermi level the density of states, per eV and atom and averaged over about 0.1 eV, is highest (0.65) at +1.40 eV. Unaveraged, it is under 0.002, as in a gap or a very light band, from about −2.05 to −0.90 eV.", "The remaining notes are on the crystal's structure and ground state.", "The crystal's relaxation moved far from the starting structure.", "The magnetic order is undecided, since the lowest states are too close to rank with confidence.", "The electrons with a U may settle in several states, and this is the lowest that a search found in this cell.", "The ground state's Fermi level lies about 0.9 eV above a gap of about 1.2 eV, with 2 electrons between them for every 22 atoms.", "The crystal comes out as a metal with its U, which suits insulators: a U favours moments, and an order of charges or orbitals that would open a gap can be missed."]}, "run_times": {"this_property": ["Our DFT code, r²SCAN+U single point with density of states (22 atoms, 400 k-points, 2,527-point k-mesh for the density of states, spin-polarised): 8.0 min on 16 vCPUs (AMD EPYC)."]}}